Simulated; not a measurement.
{"fragment": "CH3CHCH2", "formula": "C3H6", "face": "η₂-CuAl(001)", "about": "Part of a network of reactions for the thermal atomic layer deposition of CuAl on itself. The slab was cut from the crystal at rev-vdW-DF2's lattice (a = 12.064, b = 4.085, c = 6.914 Å), and is 11.3 Å thick, with its lowest 70% of atoms held and Al and Cu outermost. That cell is monoclinic, with β = 124.9°. In rev-vdW-DF2 it had the lowest surface energy of 43 endings of 6 low-index faces that aren't polar, each in its smallest cell, at chemical potentials midway between those of the film's equilibria with its two neighbouring solids. In rev-vdW-DF2's tests of this slab with Cl, CO and an adatom, a finer k-mesh than the energies' moved an energy of adsorption by up to 0.02 eV (1.6%), a wider cell (where the site was the same) by 0.01 eV (1.1%), and more held layers by 0.05 eV (3.6%), where the percentages are of those energies' mean size. The film is taken to be this form of the crystal, though it may grow in another, or be amorphous.", "method": "Plane-wave PAW DFT. rev-vdW-DF2 made the structures and vibrations, from starts that learned potentials proposed, and r²SCAN+rVV10, optB88-vdW and RPBE are single points on those structures. optB88-vdW is close kin to rev-vdW-DF2, so their agreement shows little, and RPBE has no dispersion, so it binds large fragments too weakly. A star marks what is adsorbed. Each fragment is alone in its cell on a clean face, where a film that grows is crowded and rough. Energies are electronic, with no zero-point energy unless they say so. The slab is Al60Cu55, with its lowest 80 atoms held, in a cell of 1.23 nm² by 27.5 Å, with a dipole correction. Its k-mesh is 2×2 shifted for structures and 3×3 shifted for energies, which are extrapolated from a Gaussian smearing of 0.2 eV. Each energy had a search for lower electronic states. rev-vdW-DF2's also tested for a magnet, and the other methods have spin only where it found one. Free molecules and solids were relaxed in rev-vdW-DF2 too, in cells and meshes of their own, and each method has one cutoff for them and the slab. Atoms count as bonded within 1.22 times the sum of their covalent radii plus 0.1 Å, and hollows of different stacking aren't told apart. Wavenumbers are with the slab held still, so by the reduced mass the stretch of a bond to one of its atoms is too low, by up to about half where that atom is much the lighter.", "search": "The learned potential PET-MAD relaxed 112 starts, which were made by docking it at random sites. It then tried 64 changes to the lowest. Another learned potential relaxed 144 more starts. DFT relaxed 3 of the proposed structures.", "known_errors": ["Against 9 binding energies of H, O and small molecules on Ru, Rh and Ir, derived from measurements, the mean absolute error was 0.33 eV (29% of the mean size) in rev-vdW-DF2, 0.49 (43%) in r²SCAN+rVV10, 0.33 (29%) in optB88-vdW and 0.29 (25%) in RPBE. In rev-vdW-DF2, all of them were too strong. RPBE's error is mostly that of NH₃ and two alkanes, which it binds too weakly or not at all. In rev-vdW-DF2, 7 differences between them of over 0.2 eV (0.61 on average) were 25% off, and 100% had the right sign. So rev-vdW-DF2 missed our pass mark (0.2 eV and 25%, with differences under 50% off and 85% right in sign). Trends between faces are barely tested. No measured case had a halogen, a precursor or a large ligand, or was on Mo or a compound.", "A random 75 early fragments were searched again, about three times as hard and from another seed. In rev-vdW-DF2 that found a state over 0.1 eV lower (3% of a mean formation energy) in 6 of them, by at most 0.8 eV. The larger ones among them had had about 50 to 65 starts on PET-MAD, where later ones have 112."], "adsorption_energy_eV": {"reaction": "CH3CHCH2(g) → CH3CHCH2*", "rev-vdW-DF2": -1.27, "r²SCAN+rVV10": -1.25, "optB88-vdW": -1.39, "RPBE": -0.57, "range": "0.82 eV, 73% of their mean size (0.14 eV without RPBE)", "signs": "agree"}, "formation_energy_eV": {"reaction": "3 CH4(g) → CH3CHCH2* + 3 H2(g)", "rev-vdW-DF2": 1.56, "r²SCAN+rVV10": 1.92, "optB88-vdW": 1.41, "RPBE": 2.47, "range": "1.06 eV, 58% of their mean size (0.51 eV without RPBE)", "signs": "agree"}, "desorption": {"about": "Whole, by detailed balance with an ideal gas, assuming that every collision sticks with no barrier, on 15 sites a nm². It may react sooner. The adsorbate's atoms vibrate harmonically on a rigid slab, with imaginary modes and those under 50 cm⁻¹ raised to that, which understates the entropy of what is loosely bound.", "°C": [200, 300, 400], "rev-vdW-DF2_zero_point_change_on_adsorbing_eV": 0.01, "free_energy_of_adsorption_at_10_Pa_eV": {"rev-vdW-DF2": [0.04, 0.31, 0.58], "r²SCAN+rVV10": [0.06, 0.33, 0.6], "optB88-vdW": [-0.08, 0.19, 0.46], "RPBE": [0.74, 1.01, 1.28]}, "log10_rate_constant_per_s": {"rev-vdW-DF2": [4.5, 6.8, 8.3], "r²SCAN+rVV10": [4.7, 6.9, 8.5], "optB88-vdW": [3.2, 5.7, 7.5], "RPBE": [12.0, 12.9, 13.6], "range": [8.8, 7.2, 6.1], "range_without_RPBE": [1.5, 1.2, 1.0]}}, "in_rev-vdW-DF2": {"bonded": "C to 1 Al (×2)", "bonds_to_the_slab_Å": {"C1–Al(s)": [2.02], "C4–Al(s)": [2.04]}, "own_bonds_Å": {"C1–H2": 1.11, "C1–H3": 1.11, "C1–C4": 1.53, "C4–H5": 1.11, "C4–C6": 1.53, "C6–H7": 1.1, "C6–H8": 1.1, "C6–H9": 1.1}, "bader_charge_e": -1.32, "bader_charges_e": {"C1": -0.63, "H2": -0.01, "H3": -0.04, "C4": -0.56, "H5": -0.05, "C6": 0.02, "H7": -0.02, "H8": -0.02, "H9": -0.01}, "work_function_eV": {"clean": 4.09, "with_it": 4.3}, "largest_move_of_a_slab_atom_Å": 0.55, "wavenumbers_cm-1": "68 137 160 234 241 308 410 543 609 862 902 960 995 1028 1094 1161 1253 1348 1364 1429 1439 2837 2861 2896 2902 2950 2969", "poses_and_their_eV_above_it_on_the_structures_mesh": [["C to 1 Al (×2)", 0.0], ["C to 1 Al (×2)", 0.06]], "structure_Å": "C1 0.00 0.00 2.03; H2 -0.39 -0.57 2.89; H3 -0.41 1.03 2.12; C4 1.53 0.05 2.05; H5 1.92 -0.98 2.13; C6 2.07 0.87 3.23; H7 3.17 0.85 3.29; H8 1.77 1.93 3.15; H9 1.68 0.49 4.20; Al(s) -0.80 -0.73 0.33; Al(s) 2.29 0.69 0.27"}, "run_times": ["a search for a fragment's poses with the learned potential PET-MAD (124 atoms): 672 s on 16 vCPUs (AMD EPYC).", "relaxations with a learned potential, and not DFT (124 atoms): 29 s on one shared H100.", "rev-vdW-DF2 relaxation of a slab, 4 runs (115 to 124 atoms): 101 to 404 s each on 16 vCPUs (AMD EPYC, Intel Xeon).", "rev-vdW-DF2 single point on a slab, with a search for lower electronic states, 3 runs (115 to 124 atoms): 61 to 696 s each on 16 vCPUs (AMD EPYC, Intel Xeon).", "r²SCAN+rVV10 single point on a slab, with a search for lower electronic states, 2 runs (115 to 124 atoms): 171 to 535 s each on 16 vCPUs (AMD EPYC, Intel Xeon).", "optB88-vdW single point on a slab, with a search for lower electronic states, 2 runs (115 to 124 atoms): 135 to 266 s each on 16 vCPUs (Intel Xeon).", "RPBE single point on a slab, with a search for lower electronic states, 2 runs (115 to 124 atoms): 43 to 94 s each on 16 vCPUs (AMD EPYC, Intel Xeon).", "rev-vdW-DF2 force constants of an adsorbate by finite differences in the DFT code, 2 runs (124 atoms): 1,091 to 1,283 s each on 16 vCPUs (Intel Xeon)."]}